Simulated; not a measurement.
{"formula": "Sc4CSb2", "space_group": "I4/mmm", "property": "electric field gradients and quadrupole couplings", "method": {"name": "r²SCAN", "program": "dft", "known_error": "In our tests on 74 crystals, none a known magnet or with a U, 83 quadrupole couplings lay typically 10% from the measured ones, but small ones can be far off, and in four salts with nearly degenerate d orbitals Fe's Mössbauer splittings were mostly 1.6 to 3 times too large."}, "notes": ["The gradients are for atoms at rest. Vzz is the tensor's principal value of largest size. A coupling is the size of eQVzz/h, for the isotope's tabulated quadrupole moment Q (Stone, IAEA, INDC(NDS)-0833, 2021). A site's number counts its element's sites in the structure's order.", "Spin–orbit coupling is left out, which can move the gradients at and beside Sb. In our tests it moved some heavy elements' by next to nothing, and Bi's in Bi₂Se₃ by over half.", "The gradients are those of the magnetic state, whose order, uneven filling of the orbitals or slight distortion can give a site a gradient or an asymmetry that the structure's symmetry forbids. Where it makes a site's atoms differ, the largest is given. An NQR line leaves out the hyperfine field of that order, which would split it."], "caution": "Some of these results are doubtful; see the notes after them.", "structure": {"cell": {"a": 4.441, "c": 14.855}, "sites": [["Sc", "4c", 0, 0.5, 0], ["Sc", "4e", 0, 0, 0.1542], ["C", "2a", 0, 0, 0], ["Sb", "4e", 0, 0, 0.3555]], "relaxed_in": "r²SCAN", "starting_structure": "a calculated one from the Open Quantum Materials Database"}, "values": {"sites": {"Sc1": {"Vzz_1e21_V_per_m2": -11.7, "asymmetry": 0.12, "isotope": "45Sc", "quadrupole_coupling_size_MHz": 62.3, "highest_NQR_line_MHz": 13.3}, "Sc2": {"Vzz_1e21_V_per_m2": -5.97, "asymmetry": 0.0, "isotope": "45Sc", "quadrupole_coupling_size_MHz": 31.8, "highest_NQR_line_MHz": 6.81}, "C": {"Vzz_1e21_V_per_m2": 0.58, "asymmetry": 0.0}, "Sb": {"Vzz_1e21_V_per_m2": -5.42, "asymmetry": 0.0, "Vzz_axis": "along c (towards a neighbouring Sc)", "isotope": "121Sb", "quadrupole_coupling_size_MHz": 71.2, "highest_NQR_line_MHz": 21.4}}}, "ground_state": {"method": "r²SCAN", "program": "dft", "energy_above_hull_meV_per_atom": 0, "magnetic_order": "ferromagnetic", "kind_of_order_is_decided_in_this_method": false}, "notes_on_the_results": {"notes": ["By Löwdin's projections, Sb's p orbital along the axis of Vzz holds 1.40 electrons, and the two across it 1.36 each on average. These counts move charge from anions to cations, so they compare only between sites with like neighbours, and to about 0.03 electron. In our tests an imbalance of under 0.2 electron followed the gradient poorly.", "At Sc1, Sc2 and C, a coarser mesh of k-points may change the gradient by up to a quarter, or by 0.04 × 10²¹ V/m² where it is small.", "The remaining notes are on the crystal's structure and ground state.", "The magnetic order is undecided, since the lowest states are too close to rank with confidence. DFT often gives a metal weak moments that the real one lacks, so this one's may not be real."]}, "run_times": {"this_property": ["r²SCAN single point with electric field gradients, 2 runs (7 atoms, spin-polarised): 19 s (1,200 k-points) and 84 s (2,700 k-points) on 16 vCPUs (AMD EPYC).", "r²SCAN single point (7 atoms, 800 k-points, spin-polarised): 60 s on 4 vCPUs (AMD EPYC).", "Together these used 31 vCPU-minutes."]}}